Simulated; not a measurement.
{"formula": "K3Au3Sb2", "space_group": "R-3m", "property": "lattice thermal conductivity", "of": {"temperature_K": 600}, "method": {"name": "the phonons' Boltzmann equation with three-phonon, four-phonon and isotope scattering, and wave-like tunnelling between branches, on forces from r²SCAN+rVV10", "program": "The DFT code, phono3py 4.13 and FourPhonon 1.3, with our own scripts for the force constants", "known_error": "In our tests near 300 K, some in PBEsol, crystals that were too anharmonic for this method or had imaginary modes came out at 0.3 to 4 times the measured value."}, "notes": ["Wavevectors q are in the reciprocal axes of the conventional cell.", "The values leave out spin–orbit coupling.", "The remaining notes are on the crystal's structure and ground state.", "Without spin–orbit coupling, a narrow gap in r²SCAN+rVV10 of a compound of Sb, Te, Hg or Tl can be too wide as well as too narrow.", "With spin–orbit coupling a gap in r²SCAN+rVV10 is usually too narrow, so it needn't be nearer the real one than the gap without."], "caution": "Some of these results are doubtful; see the notes after them.", "structure": {"cell": {"a": 6.154, "c": 21.542}, "sites": [["K", "3a", 0, 0, 0], ["K", "6c", 0, 0, 0.4204], ["Au", "9d", 0.5, 0, 0.5], ["Sb", "6c", 0, 0, 0.2599]], "relaxed_in": "r²SCAN+rVV10", "starting_structure": "a measured one from the Crystallography Open Database"}, "values": {"conductivity_W_per_m_K": null}, "ground_state": {"method": "r²SCAN+rVV10", "program": "dft", "energy_above_hull_meV_per_atom": 0, "magnetic_order": "none"}, "notes_on_the_results": {"notes": ["The conductivity isn't settled, since in displacements as large as thermal motion's at 600 K the cubic forces are 37.9% of the harmonic ones, and we trust force constants of the lattice at rest only up to 30%. The fitted force constants give no imaginary phonon.", "Its phonons' widths are on average 34.9% of their frequencies, counting none as over 100%, where we trust this perturbation theory only up to 8%. Without four-phonon scattering, whose calculated rates are unsure once they are so high, the mean width would be 14.1%. The solution itself came to 0.22 W/(m K), as a mean over directions. That and the figures below may be far off, and count as no values. In our tests, crystals that were too anharmonic mostly came out at 0.4 to 0.9 times their measured conductivities, but CuI at 4 times. The force constants were fitted to the forces in 108 randomly displaced supercells, with Born charges found by perturbation theory with r²SCAN.", "By direction, the solution came to 0.21 W/(m K) in the plane of a and b, and 0.25 along c.", "The heat capacity is 1.40 MJ/(m³ K). In displacements as large as classical thermal motion's, the cubic forces are 38% of the harmonic ones. The strongest bonds set that figure, which says little of a loosely held atom. Over all the modes, most of which carry little heat, the phonons' widths are on average 34.9% of their frequencies, and would be 14.1% without four-phonon scattering. Four-phonon collisions make 42% of the scattering of those that carry the heat.", "Half of the heat is carried by phonons below 17 cm⁻¹, and nine tenths below 136, in a spectrum that reaches 199. Half is carried by free paths of over 2.5 nm, in modes that hold 0.67% of the heat capacity. Half is carried by phonons that are faster than 1.1 km/s, and half by those that live longer than 2.2 ps. These medians follow whichever modes still carry the heat, so more scattering can raise them.", "By frequency, in steps of 20 cm⁻¹ from zero, the shares of the heat are 56, 10, 3, 2, 3, 9, 10 and 4%, with 4% above 160. By branch, counted from the lowest at each wavevector, the first 6 carry 26, 25, 13, 1, 2 and 1%, and the other 18 together 33%.", "These are the 8 modes with the largest shares of the heat on this mesh of 1,521 wavevectors, each with its number of equivalent wavevectors, its frequency, speed and lifetime, and their joint share: branch 1 at q = (1/13, 0, 0), ×6, 6 cm⁻¹, 1.5 km/s, 15 ps, 4.7%; branch 2 at q = (1/13, 0, 0), ×6, 7 cm⁻¹, 1.5 km/s, 13 ps, 4.2%; branch 2 at q = (0, 0, 1/3), ×2, 7 cm⁻¹, 1.3 km/s, 34 ps, 3.4%; branch 1 at q = (0, 0, 1/3), ×2, 7 cm⁻¹, 1.3 km/s, 34 ps, 3.4%; branch 3 at q = (0, 0, 1/3), ×2, 14 cm⁻¹, 2.4 km/s, 9.7 ps, 3.2%; branch 3 at q = (1/13, 0, 0), ×6, 12 cm⁻¹, 2.5 km/s, 3.7 ps, 3.1%; branch 2 at q = (1/13, 0, 1/3), ×6, 12 cm⁻¹, 1.5 km/s, 9.9 ps, 2.9%; branch 2 at q = (0, 1/13, 1/3), ×6, 10 cm⁻¹, 1.5 km/s, 8.3 ps, 2.4%. The modes nearest Γ also stand for the longer waves that the mesh misses, so their shares, and those of the lowest frequencies, depend on the mesh. The four-phonon rates are sampled at random, so the lifetime and share of a mode that is scattered mostly that way can be far off.", "It would be 39% higher without four-phonon scattering, the same with one isotope of each element, and the same by relaxation times. Tunnelling between modes gives 62% of it, or 0.13 W/(m K), which is left out of the shares of the heat above. Our own correction for the longest sound waves, which phono3py's mesh samples poorly, gives 5% of the conductivity. In grains of 100 nm, whose walls scatter every phonon, it is 0.21 W/(m K), or 95% as much. That includes 0.13 W/(m K) of tunnelling, which was calculated again with the walls' scattering added to the modes' widths. Of the heat in those grains, tunnelling aside, half is carried below 19 cm⁻¹ and nine tenths below 137, and the lowest three branches carry 60%. With tunnelling, the conductivity within such a grain is 0.20 W/(m K) along a, 0.20 along b and 0.23 along c. Tunnelling isn't calculated again for the mean values without four-phonon scattering and with one isotope of each element, but is held at 0.13 W/(m K).", "By the fitted force constants, the lowest optical mode at Γ is 34 cm⁻¹, with 97% of its kinetic energy on Au; and the lowest mode of the waves that double the cell, at q = (0, 0, 3/2), is 20 cm⁻¹, moving the atoms mostly perpendicular to c, with 73% of its kinetic energy on Au and 21% on Sb. Under 40 cm⁻¹ the fit can be off by tens of cm⁻¹, and can hide a weak instability. A mode can be low because its atoms are heavy, so these shares needn't show which atom is held most loosely.", "At 600 K its phonons are strongly damped. Heat then also shifts their frequencies, which is left out, and can change the value by a third or more.", "A separate calculation of its harmonic spectrum, by frozen waves, found no imaginary mode at its own wavevectors."]}, "run_times": {"this_property": ["Drawing of randomly displaced supercells: 1 s on 4 vCPUs (Intel Xeon).", "r²SCAN+rVV10 single point, 100 runs: from 8 s (32 atoms, 6 k-points) to 31 s (40 atoms, 18 k-points) on 16 vCPUs, summing to 23 min.", "r²SCAN+rVV10 single point, 12 runs (24 atoms): from 16 s to 29 s (both of those: 9 k-points) on 4 vCPUs (AMD EPYC), summing to 4.2 min.", "r²SCAN DFPT permittivity and Born charges with their ground state (8 atoms, 108 k-points, 7×7×7 k-mesh for the density and further k-points of its own for the field's response): 98 s on 16 vCPUs (AMD EPYC).", "phono3py and FourPhonon, phonon Boltzmann transport with three-phonon scattering and randomly sampled four-phonon processes, after a fit of force constants to given forces (8 atoms, 1,521 three-phonon q-points): 3.0 min on 16 vCPUs (AMD EPYC).", "Together these used 7.6 vCPU-hours."]}}